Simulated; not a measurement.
{"formula": "PbLa2S4", "space_group": "I-42d", "property": "orbital make-up of the electronic states", "method": {"name": "r²SCAN, with Löwdin's projections of the states", "program": "our DFT code", "known_error": "In our tests on 61 crystals, our DFT code and VASP agreed within 0.05 eV on a centre and 1 point on a share nine times in ten, but another choice of orbitals often changes a share by 10 to 60% of itself, and typically moves a centre by 0.1 eV, or by 0.3 for an early metal's d and 0.7 for a metal's p."}, "notes": ["Our DFT code projects the states on free atoms' orbitals, made orthogonal by Löwdin's method, and our own script averages over energy, so counts and shares are approximate.", "A shell's centre is the mean energy of the middle 80% of its filled states, over all its element's atoms, and its marks are the means around their 10% and 90% points. Its count includes its share of the bonds, so a formally empty shell has one too.", "Energies are from the valence-band top, and states are counted down to −12 eV, or −17 for Pb 6s, Pb 6p, La 5d and S 3p. A shell may have gaps between its marks, so its centre is a mean and needn't be a level. Weight in a distant band can pull a mark far out, and the centre too.", "The shares of the highest filled and the lowest empty state are means over any states that are degenerate with them. Those within 0.3 eV can differ, since a flatter band nearby can outweigh that state.", "The rest of the states lies in shells that aren't named, such as most elements' outer s, or in no orbital, as between the atoms. Most metals' empty p shells aren't projected on, so their neighbours' counts and shares take in part of that weight.", "The d shell of La is wide enough to take in part of the neighbours' states, so its weight in the filled states can be too high.", "The f shell of La is empty in the free atom, so its count is mixed in from other states, and its weight in the filled states depends much on the projection.", "r²SCAN puts the empty f levels of La too low, so their share of the lowest empty states can be too high.", "These states are calculated without spin–orbit coupling, which would split Pb 6p.", "The remaining notes are on the crystal's structure and ground state.", "The gap in r²SCAN is typically 20 to 30% too narrow, by our tests.", "With spin–orbit coupling a gap in r²SCAN is usually too narrow, so it needn't be nearer the real one than the gap without."], "caution": "The crystal's structure or ground state is in some doubt; see the notes after the results.", "structure": {"cell": {"a": 8.831, "c": 8.785}, "sites": [["Pb", "4a", 0, 0, 0], ["La", "8d", 0.3642, 0.25, 0.125], ["S", "16e", 0.0739, 0.1748, 0.3085]], "relaxed_in": "r²SCAN", "starting_structure": "a calculated one from the Materials Project"}, "values": {"filled_shells": {"Pb 6s": {"electrons_per_atom": 1.9, "centre_eV": -6.44, "lower_mark_eV": -8.7, "upper_mark_eV": -0.8}, "Pb 6p": {"electrons_per_atom": 1.5, "centre_eV": null, "lower_mark_eV": null, "upper_mark_eV": -1.4}, "La 5d": {"electrons_per_atom": 1.7, "centre_eV": null, "lower_mark_eV": null, "upper_mark_eV": -0.8}, "La 4f": {"electrons_per_atom": 0.2, "centre_eV": -1.3, "lower_mark_eV": -4.9, "upper_mark_eV": -0.3}, "S 3p": {"electrons_per_atom": 4.7, "centre_eV": -1.77, "lower_mark_eV": -3.5, "upper_mark_eV": -0.5}}, "shares_within_0.3_eV_of_the_valence_band_top_percent": {"S 3p": 80, "Pb 6s": 7, "La 5d": 6, "La 4f": 3, "Pb 6p": 1, "the rest": 2}, "shares_within_0.3_eV_of_the_conduction_band_bottom_percent": {"La 5d": 46, "Pb 6p": 20, "La 4f": 19, "S 3p": 6, "the rest": 9}, "shares_of_the_highest_filled_state_percent": {"S 3p": 75, "Pb 6s": 13, "La 5d": 6, "La 4f": 3, "the rest": 2}, "shares_of_the_lowest_empty_state_percent": {"La 5d": 42, "Pb 6p": 35, "S 3p": 8, "La 4f": 5, "the rest": 10}}, "ground_state": {"method": "r²SCAN", "program": "our DFT code", "energy_above_hull_meV_per_atom": 14, "magnetic_order": "none"}, "notes_on_the_results": {"notes": ["Part of Pb 6p lies far down, among the s bands, which pull its lower mark down to −11.9 eV, and can pull its centre too, which comes out at −3.92 eV, so neither is given as a value.", "Part of La 5d lies far down, among the s bands, which pull its lower mark down to −11.5 eV, and can pull its centre too, which comes out at −3.30 eV, so neither is given as a value.", "The remaining notes are on the crystal's structure and ground state.", "Learned potentials relaxed some other structures of this formula and put them higher, and DFT didn't calculate them, so one may still be lower."]}, "run_times": {"this_property": ["Our DFT code, r²SCAN single point with density of states (14 atoms, 4×4×4 k-mesh, 9×9×9 k-mesh for the density of states): 28 s on 16 vCPUs (Intel Xeon)."]}}